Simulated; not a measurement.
{"formula": "As2S3", "space_group": "P-1", "property": "refractive index and optical absorption", "method": {"name": "r²SCAN+rVV10 by independent particles, moved to HSE06's gap, without excitons, local fields, phonons or spin–orbit coupling", "program": "dft", "known_error": "In our tests on 54 crystals with direct gaps over 1.2 eV, it missed the refractive index measured below the gap by 3% on average, while Abbe numbers were about a quarter too high, and absorption near the edge was often only half the measured."}, "notes": ["Local fields would lower the index and the absorption most for light polarised perpendicular to its layers. In our tests on four layered semiconductors, that index less the one within the layers was 0.2 to 0.6 too high, so a large birefringence may be half the real one, and a small one many times too small or of the wrong sign.", "The onsets share the error of HSE06's gap. In our tests on 150 semiconductors to which it gave 1 to 4 eV, HSE06 missed the measured gap by 0.3 eV on average, and was up to about 1 eV too narrow in ionic ones.", "Coordinates of k are in the reciprocal axes of the conventional cell.", "The remaining notes are on the crystal's structure and ground state.", "A real form can lie above another if it is made at high pressure or temperature. DFT can also misrank two forms, as r²SCAN puts rutile above anatase, and hcp Co above bcc.", "The gap in r²SCAN+rVV10 is typically 20 to 30% too narrow, by our tests."], "values": {"refractive_index_at_long_wavelengths": 2.57, "electronic_permittivity": 6.6, "refractive_index_at_589_nm": 2.76, "refractive_index_at_589_nm_by_polarisation": {"nearly perpendicular to the ab plane": 2.62, "at 6° from b": 2.81, "at 6° from a": 2.85}, "birefringence_at_long_wavelengths": 0.188, "birefringence_at_589_nm": 0.23, "abbe_number": 10, "onset_of_direct_absorption_at_1_per_μm_eV": 2.93, "onset_above_band_gap_eV": 0.29, "onset_of_direct_absorption_at_10_per_μm_eV": 3.27, "direct_absorption_at_589_nm_per_μm": 0, "efficiency_of_an_ideal_solar_cell_0.5_μm_thick_by_direct_absorption_percent": 4.8}, "measured": ["Measured on As2S3 (P21/c): electronic permittivity 7.5.", "Measured on As2S3 (phase not stated): electronic permittivity 7.5.", "Measured on As2S3 (amorphous): refractive index 2.4 (at 2000 nm).", "Measured on As2S3 (amorphous): refractive index 2.4 (fiber glass).", "Measured on As2S3 (orpiment, P21/c): size of the birefringence 0.62 (at 589 nm)."], "structure": {"cell": {"a": 5.759, "b": 8.808, "c": 10.269, "alpha": 77.9, "beta": 76.13, "gamma": 89.86}, "sites": [["As", "2i", 0.0647, 0.137, 0.3317], ["As", "2i", 0.1882, 0.8271, 0.1626], ["As", "2i", 0.3763, 0.6763, 0.834], ["As", "2i", 0.3914, 0.3616, 0.6722], ["S", "2i", 0.0546, 0.2759, 0.6262], ["S", "2i", 0.0987, 0.0803, 0.1213], ["S", "2i", 0.2473, 0.4235, 0.8809], ["S", "2i", 0.2427, 0.3802, 0.2521], ["S", "2i", 0.3112, 0.776, 0.6228], ["S", "2i", 0.4986, 0.1182, 0.7555]], "relaxed_in": "r²SCAN+rVV10", "starting_structure": "a measured one from the Crystallography Open Database"}, "ground_state": {"method": "r²SCAN+rVV10", "program": "dft", "energy_above_hull_meV_per_atom": 6, "magnetic_order": "none"}, "notes_on_the_results": {"notes": ["Every transition is moved up by 0.64 eV, which makes the least direct gap 2.90 eV, as in HSE06. The band gap in HSE06 is 2.64 eV, and without phonons nothing is absorbed between the two.", "The transition across r²SCAN+rVV10's least direct gap, at a point near k = (0.21, −0.12, 0), is weak: its Kane energy 2|p|²/m is 0.16 eV, as a mean over polarisations. The first transition at that point whose mean Kane energy is 1 eV or more lies 1.13 eV higher.", "Some polarisation reaches 1 per μm at 2.91 eV, and at 3.09 eV all of them do, a spread of 0.18 eV.", "Up to 10 eV, the mean ε₂, smoothed, has a peak of 9.7 at 5.3 eV.", "Sunlight (AM1.5G) offers 4.6 mA/cm² above the band gap of 2.64 eV, of which a film 500 nm thick on a mirror, with no reflection at its front, absorbs 2.3. With only the radiative loss of a perfect absorber with that gap, a film's efficiency would be 4.8%.", "The remaining notes are on the crystal's structure and ground state.", "The crystal lies 6 meV per atom above another structure of this formula, a measured one (COD 9008211) in space group P2_1/c."]}, "run_times": {"this_property": ["HSE06 single point with band energies (20 atoms, 24 k-points, bands at 4 k-points): 3.9 min on 32 vCPUs (AMD EPYC).", "r²SCAN+rVV10 single point with independent-particle optics, 2 runs (20 atoms, 45 k-points): 25 s (1 k-point for the optics, 35 empty bands) and 2.9 min (90 empty bands) on 16 vCPUs.", "Together these used 2.9 vCPU-hours."]}}